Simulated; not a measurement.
{"formula": "Sc2Ga3", "space_group": "Fdd2", "property": "orbital make-up of the electronic states", "method": {"name": "r²SCAN, with Löwdin's projections of the states", "program": "our DFT code", "known_error": "In our tests on 61 crystals, our DFT code and VASP agreed within 0.05 eV on a centre and 1 point on a share nine times in ten, but another choice of orbitals often changes a share by 10 to 60% of itself, and typically moves a centre by 0.1 eV, or by 0.3 for an early metal's d and 0.7 for a metal's p."}, "notes": ["Our DFT code projects the states on free atoms' orbitals, made orthogonal by Löwdin's method, and our own script averages over energy, so counts and shares are approximate.", "A shell's centre is the mean energy of the middle 80% of its filled states, over all its element's atoms, and its marks are the means around their 10% and 90% points. Its count includes its share of the bonds, so a formally empty shell has one too.", "Energies are from the Fermi level, and states are counted down to −17 eV. A shell may have gaps between its marks, so its centre is a mean and needn't be a level. Weight in a distant band can pull a mark far out, and the centre too.", "Densities of states are of both spins, and are converged to about 5%, except beside narrow peaks and in dips. Those at the Fermi level are averaged over about 0.1 eV, so beside a steep edge they take in its tail.", "The rest of the states lies in shells that aren't named, such as most elements' outer s, or in no orbital, as between the atoms. Most metals' empty p shells aren't projected on, so their neighbours' counts and shares take in part of that weight.", "The d shell of Sc is wide enough to take in part of the neighbours' states, so its weight in the filled states and at the Fermi level can be too high."], "values": {"filled_shells": {"Sc 3d": {"electrons_per_atom": 1.9, "centre_eV": -1.65, "lower_mark_eV": -5.5, "upper_mark_eV": -0.2}, "Ga 4s": {"electrons_per_atom": 1.1, "centre_eV": -6.54, "lower_mark_eV": -9.7, "upper_mark_eV": -2.5}, "Ga 4p": {"electrons_per_atom": 2.3, "centre_eV": -3.13, "lower_mark_eV": -7.8, "upper_mark_eV": -0.8}}, "states_at_the_fermi_level_per_eV_per_atom": 0.65, "mean_states_per_eV_per_atom_in_ranges_from_the_fermi_level": {"−1.5 to 0 eV": 0.56, "−0.3 to 0 eV": 0.58, "0 to 0.3 eV": 0.71, "0 to 1.5 eV": 0.5}, "shares_at_the_fermi_level_percent": {"Sc 3d": 68, "Ga 4p": 24, "Ga 4s": 3, "the rest": 5}, "states_at_the_fermi_level_per_eV_per_atom_of_its_element": {"Sc 3d": 1.1, "Ga 4s": 0.033, "Ga 4p": 0.26}}, "structure": {"cell": {"a": 9.559, "b": 13.856, "c": 5.523}, "sites": [["Sc", "16b", 0.073, 0.1974, 0], ["Ga", "8a", 0, 0, 0.1488], ["Ga", "16b", 0.0676, 0.1175, 0.5073]], "relaxed_in": "r²SCAN", "starting_structure": "a calculated one, made by putting other elements into a structure from the Materials Project or the Crystallography Open Database and relaxing it with the learned potential PET-OMat"}, "ground_state": {"method": "r²SCAN", "program": "our DFT code", "energy_above_hull_meV_per_atom": 19, "magnetic_order": "none"}, "notes_on_the_results": {"notes": ["Within 1.5 eV of the Fermi level the density of states, per eV and atom and averaged over about 0.1 eV, is highest (0.76) at −1.40 eV. It stays above half of that from −2.48 to −0.83 eV, which reaches beyond those 1.5 eV. Within 1.5 eV of the Fermi level it is lowest (0.24) at +1.10 eV."]}, "run_times": {"this_property": ["Our DFT code, r²SCAN single point with density of states (10 atoms, 8×8×8 k-mesh, 15×15×15 k-mesh for the density of states): 77 s on 16 vCPUs (AMD EPYC)."]}}